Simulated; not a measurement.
{"formula": "BeSe", "space_group": "F-43m", "property": "relaxed structure and ground state", "method": {"name": "vdW-DF2", "program": "VASP 6.6.1", "in_general": "The crystal is relaxed with density functional theory in VASP, a plane-wave PAW code, using vdW-DF2, a nonlocal van der Waals functional, with spin. DFT starts from a learned potential's guess (PET-MAD or PET-OMat) where that lies near the starting structure, and from the starting structure too where the guess goes far. A few collinear magnetic orders are tried wherever a moment survives, and the relaxation keeps the starting symmetry unless such an order lowers it. All this is at 0 K, for perfectly ordered crystals, without zero-point energy, spin–orbit coupling or a Hubbard U. VASP gives the energies, forces and stresses, and our own optimiser moves the atoms and the cell, with the stress corrected for the finite cutoff."}, "values": {"volume_Å3_per_atom": 18.26, "density_g_per_cm3": 4.0, "formation_energy_eV_per_atom": -0.852, "band_gap_eV": 3.0, "least_direct_gap_eV": 3.96, "magnetic_order": "none"}, "structure": {"cell": {"a": 5.267}, "sites": [["Be", "4a", 0, 0, 0], ["Se", "4c", 0.25, 0.25, 0.25]], "relaxed_in": "vdW-DF2", "starting_structure": "a calculated one from the Materials Project", "before_relaxation": {"space_group": "F-43m", "cell": {"a": 5.168}, "sites": [["Be", "4a", 0, 0, 0], ["Se", "4c", 0.25, 0.25, 0.25]]}}, "notes_on_the_results": {"notes": ["Relaxed BeSe: space group F-43m, 2 atoms in the primitive cell, 18.26 Å³ per atom, 4.00 g/cm³", "Neighbours: Be has 4 Se at 2.28 Å [BeSe₄ tetrahedron]. Se has 4 Be at 2.28 Å. The shortest Be–Be distance is 3.72 Å.", "Formation energy: −0.852 eV per atom, from hcp Be (space group P6_3/mmc) and trigonal Se (space group P3_121).", "Magnetism: no moments survive from a start with parallel spins.", "Band gap (vdW-DF2): 3.00 eV, indirect, from Γ to X. The least direct gap is 3.96 eV, at Γ."]}, "run_times": {"this_calculation": ["VASP, vdW-DF2 single point, 2 runs (2 atoms): 8 s (5×5×5 k-mesh, spin-polarised, light settings) and 10 s (8×8×8 k-mesh) on 16 vCPUs.", "The learned potential PET-OMat, finite-difference Hessian to precondition DFT's relaxation (2 atoms): 9 s on 4 vCPUs (AMD EPYC).", "VASP, vdW-DF2 relaxation (2 atoms, 5×5×5 k-mesh, 3 steps): 26 s on 16 vCPUs (Intel Xeon).", "VASP, vdW-DF2 single point with band energies (2 atoms, 6×6×6 k-mesh, bands at 79 k-points): 12 s on 16 vCPUs (AMD EPYC).", "Together these used 16 vCPU-minutes."]}}